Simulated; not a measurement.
{"formula": "Sc2MgFeC", "space_group": "P4/mmm", "property": "magnetic ordering temperature, exchange couplings and magnons", "method": {"name": "r²SCAN linear response, with a classical Monte Carlo", "program": "The DFT code and UppASD 6.0.2"}, "notes": ["The spins are turned slightly, with all the electrons free to relax, and the energy is mapped on E = −Σ J e·e over pairs of unit vectors, so a positive J favours parallel spins.", "The Curie–Weiss temperature is much rougher than an ordering temperature, and can have the wrong sign where couplings compete.", "A coupling's neighbours are the number of such pairs that an atom of its first site has, on average.", "The remaining notes are on the crystal's structure and ground state.", "r²SCAN puts the magnetic metals Cr, Fe and Co too low in energy beside many of their compounds, so one that has been made can seem unstable, most of all where that element is among its competing phases.", "r²SCAN can give a metal moments that are too large, or that the real one lacks, and can choose the wrong order."], "caution": "Some of these results are doubtful; see the notes after them.", "values": {"neel_temperature_K": 277, "mean_field_temperature_K": 611, "curie_weiss_temperature_K": -787, "model_keeps_the_order": true, "magnon_bandwidth_meV": 195, "fastest_magnon_speed_km_per_s": 130, "slowest_magnon_speed_km_per_s": 35, "mean_spins_by_hirshfeld_partitioning_μB": {"Fe": 2.0}, "chief_couplings": [{"pair": "Fe–Fe", "distance_Å": 3.75, "neighbours": 2, "spins": "opposed", "J_meV": -57.4}, {"pair": "Fe–Fe", "distance_Å": 4.66, "neighbours": 4, "spins": "opposed", "J_meV": -13.2}, {"pair": "Fe–Fe", "distance_Å": 5.98, "neighbours": 8, "spins": "parallel", "J_meV": -9.3}, {"pair": "Fe–Fe", "distance_Å": 6.59, "neighbours": 4, "spins": "parallel", "J_meV": 2.7}, {"pair": "Fe–Fe", "distance_Å": 7.5, "neighbours": 2, "spins": "parallel", "J_meV": 14.6}, {"pair": "Fe–Fe", "distance_Å": 8.83, "neighbours": 8, "spins": "opposed", "J_meV": -2.1}]}, "structure": {"cell": {"a": 4.661, "c": 3.748}, "sites": [["Sc", "2e", 0, 0.5, 0.5], ["Mg", "1a", 0, 0, 0], ["Fe", "1c", 0.5, 0.5, 0], ["C", "1d", 0.5, 0.5, 0.5]], "relaxed_in": "r²SCAN", "starting_structure": "a calculated one from the Alexandria database"}, "ground_state": {"method": "r²SCAN", "program": "dft", "energy_above_hull_meV_per_atom": 96, "magnetic_order": "antiferromagnetic"}, "notes_on_the_results": {"notes": ["In this calculation it is a metal. The spins of Fe are given the atoms' own moments, by Hirshfeld's partitioning, since the DFT code's figure for the moment that turns with each is much smaller, or of the other sign. The magnons depend on that choice, and are rough.", "All of one atom's couplings add up to: Fe +158 meV. In such a sum each counts as positive where it favours this order. The model fades them out between 12 and 24 Å, and each sum is of the faded ones, though the chief couplings are given whole. In the model, parallel spins lie 181 meV per spin above this order, with the structure held.", "In the model this order is stable against every small turn, so no spiral, canting or other order lies lower.", "Couplings that oppose this order cancel 37% of those that favour it. The Monte Carlo's figure is sensitive to errors in that share.", "The magnons are from linear spin-wave theory without anisotropy. The higher magnons would be broadened by the electrons' spin flips.", "The response is on a k-mesh of 729 points, with a smearing of 0.1 eV.", "A metal's distant couplings converge slowly. In our test on 142 metals of up to 16 atoms, by the force theorem, a k-mesh 1.5 times as fine, with the couplings faded out by 36 Å, changed the mean-field temperature by a median 1%. It changed those stiffnesses and magnon speeds that we would give as values by a median 3%, and one in ten by over 14%, and it reversed the order's stability against small turns in 9 of the metals."]}, "run_times": {"this_property": ["r²SCAN single point (10 atoms, 5×5×5 k-mesh, spin-polarised, light settings): 9 s on 4 vCPUs (AMD EPYC).", "r²SCAN single point with exchange couplings (10 atoms, 9×9×9 k-mesh, spin-polarised): 4.5 min on 8 vCPUs (Intel Xeon).", "UppASD, classical Heisenberg Monte Carlo temperature scan with the model's ground state and spin waves (2 spins and 716 couplings per cell, supercells of some thousands of spins): 4.7 min on 2 vCPUs (Intel Xeon).", "Together these used 46 vCPU-minutes."]}}